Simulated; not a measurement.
{"formula": "BaMgIn", "space_group": "C2/m", "property": "optical response and colour of a metal", "method": {"name": "r²SCAN", "program": "dft", "known_error": "In our tests on 21 metals, its reflectance near 633 nm missed the measured one by 4 percentage points in the median, but by 19 to 28 in copper, TiN and AuAl₂, and in an earlier test by 38 in VN."}, "notes": ["The spectrum is that of independent particles, without local fields or spin–orbit coupling. The free electrons' damping isn't calculated, but taken as 0.1 eV. The transitions between bands are smeared by 0.1 eV, and their lifetimes, which would smooth peaks and dips, are left out.", "A reflectance is a flat surface's at normal incidence, and the colour is that of its mirror reflection in daylight. They and ε are means over polarisations. The film is free-standing and has that mean ε, and the sunlight is AM1.5G. The sphere is far smaller than the wavelength, and a value for a range is a mean over photon energy.", "The lowest plasmon is taken as the first energy at which ε₁ rises through zero with an ε₂ under 2, or under 5 if that zero is sharp. The strongest peak of energy loss can lie far higher. Over 8 eV ε₁ often grazes zero, so the plasmon can be many eV wide, and another zero could have counted. Its energy hasn't been tested against measurement."], "caution": "The crystal's structure or ground state is in some doubt; see the notes after the results.", "structure": {"cell": {"a": 12.302, "b": 5.306, "c": 8.702, "beta": 134.36}, "sites": [["Ba", "4i", 0.0503, 0, 0.3018], ["Mg", "4i", 0.3277, 0, 0.2473], ["In", "4i", 0.3408, 0, 0.8955]], "relaxed_in": "r²SCAN", "starting_structure": "a calculated one from the Alexandria database"}, "values": {"unscreened_plasma_energy_of_free_electrons_eV": 2.91, "least_unscreened_plasma_energy_over_polarisations_eV": 2.35, "polarisation_of_plasmon_and_onset": "in the direction in which the crystal conducts best", "lowest_plasmon_eV": 9.6, "interband_onset_eV": null, "reflectance_percent": {"450 nm": 55, "550 nm": 54, "633 nm": 54, "650 nm": 54}, "permittivity_at_633_nm": {"ε1": -1.5, "ε2": 19}, "interband_ε2": {"0.5 eV": 37, "0.75 eV": 25, "1 eV": 20, "1.25 eV": 21, "1.5 eV": 21, "2 eV": 19, "3 eV": 11, "5 eV": 3.5}, "plasmonic_quality_−ε1/ε2_at_633_nm": 0.08, "colour_CIELAB": {"L*": 79, "a*": 0, "b*": -1, "C*": 1}, "sunlight_absorbed_by_an_opaque_piece_percent": 45, "daylight_through_a_10_nm_film_percent": 26, "width_of_hyperbolic_range_eV": 0.0, "absorption_of_a_small_sphere_in_water_um2_per_um3": {"400 to 700 nm": 18, "700 to 1350 nm": 5.9}, "mean_interband_ε2_from_800_to_2500_nm": 24}, "ground_state": {"method": "r²SCAN", "program": "dft", "energy_above_hull_meV_per_atom": 43, "magnetic_order": "none"}, "notes_on_the_results": {"notes": ["The free electrons' plasma energy is 2.91 eV (3.2 at 12° from a, 3.1 along b and 2.3 at 32° from c). The plasmon is given for light polarised in the direction in which the crystal conducts best. That polarisation's ε₁ first rises through zero at 1.10 eV, but with an ε₂ of 26 that is too damped to count as a plasmon. The lowest zero that is sharp, or has little loss, is the plasmon at 9.60 eV.", "For light polarised in the direction in which the crystal conducts best, the ε₂ of the transitions between bands is already over 1 at 0.3 eV, the lowest energy that is looked at, so no onset is given. A clear window, in which it stays under 1 just above the plasmon, is looked for only where the plasmon lies under 5 eV.", "At 633 nm, by axis, ε is −3.6 + 22i at 6° from a, −1.7 + 22i nearly perpendicular to the ab plane and 0.69 + 15i along b. Depending on the polarisation, the reflectance runs from 48 to 59%, a contrast of 11 points.", "The absorption of a small sphere of it in water has no strong, clear peak between 0.5 and 5 eV, but rises to 148 μm² per μm³ by 5 eV. The sphere's plasmon needs ε₁ near −3.5 and a small ε₂.", "From 1.59 eV to 2.45 eV, ε₁ is negative for one polarisation and positive for another, and that is the widest of several such stretches. But to count as hyperbolic it has to be larger in size than ε₂ in both, and no such range is 0.05 eV wide. Within that stretch it comes nearest at 1.74 eV, where ε is −2.3 + 22i at 21° from a and 3.3 + 27i at 65° from c.", "The remaining notes are on the crystal's structure and ground state.", "The crystal lies 43 meV per atom above another structure of this formula, one from Alexandria in space group P4/nmm."]}, "run_times": {"this_property": ["r²SCAN single point with independent-particle optics (6 atoms, 320 k-points, 99 bands, k·p interpolation between the k-points): 65 s on 4 vCPUs (Intel Xeon)."]}}